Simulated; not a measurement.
{"formula": "FeRuPtAl", "space_group": "F-43m", "property": "optical response and colour of a metal", "method": {"name": "r²SCAN", "program": "dft", "known_error": "In our tests on 21 metals, its reflectance near 633 nm missed the measured one by 4 percentage points in the median, but by 19 to 28 in copper, TiN and AuAl₂, and in an earlier test by 38 in VN."}, "notes": ["The spectrum is that of independent particles, without local fields or spin–orbit coupling. The free electrons' damping isn't calculated, but taken as 0.1 eV. The transitions between bands are smeared by 0.1 eV, and their lifetimes, which would smooth peaks and dips, are left out.", "A reflectance is a flat surface's at normal incidence, and the colour is that of its mirror reflection in daylight. They and ε are means over polarisations. The film is free-standing and has that mean ε, and the sunlight is AM1.5G. The sphere is far smaller than the wavelength, and a value for a range is a mean over photon energy.", "These are the figures of the magnetic order that is given, and can change much with that order. The plasma energy and colour can be far off if the moments are false.", "The lowest plasmon is taken as the first energy at which ε₁ rises through zero with an ε₂ under 2, or under 5 if that zero is sharp. The strongest peak of energy loss can lie far higher. Over 8 eV ε₁ often grazes zero, so the plasmon can be many eV wide, and another zero could have counted. Its energy hasn't been tested against measurement.", "The remaining notes are on the crystal's structure and ground state.", "r²SCAN puts the magnetic metals Cr, Fe and Co too low in energy beside many of their compounds, so one that has been made can seem unstable, most of all where that element is among its competing phases.", "The magnetic orders were compared without spin–orbit coupling, which is strong on Ru, and can change which is lowest.", "r²SCAN can give a metal moments that are too large, or that the real one lacks, and can choose the wrong order."], "structure": {"cell": {"a": 6.025}, "sites": [["Fe", "4a", 0, 0, 0], ["Ru", "4c", 0.25, 0.25, 0.25], ["Pt", "4d", 0.75, 0.75, 0.75], ["Al", "4b", 0.5, 0.5, 0.5]], "relaxed_in": "r²SCAN", "starting_structure": "a calculated one from the Alexandria database"}, "values": {"unscreened_plasma_energy_of_free_electrons_eV": 4.33, "lowest_plasmon_eV": 19.67, "interband_onset_eV": null, "reflectance_percent": {"450 nm": 60, "550 nm": 53, "633 nm": 53, "650 nm": 53}, "permittivity_at_633_nm": {"ε1": 12, "ε2": 26}, "interband_ε2": {"0.5 eV": 19, "0.75 eV": 15, "1 eV": 17, "1.25 eV": 18, "1.5 eV": 17, "2 eV": 25, "3 eV": 18, "5 eV": 7.6}, "colour_CIELAB": {"L*": 78, "a*": 2, "b*": -5, "C*": 5}, "sunlight_absorbed_by_an_opaque_piece_percent": 47, "daylight_through_a_10_nm_film_percent": 17, "absorption_of_a_small_sphere_in_water_um2_per_um3": {"400 to 700 nm": 9.7, "700 to 1350 nm": 4.4}, "mean_interband_ε2_from_800_to_2500_nm": 17}, "ground_state": {"method": "r²SCAN", "program": "dft", "energy_above_hull_meV_per_atom": 6, "magnetic_order": "ferromagnetic"}, "notes_on_the_results": {"notes": ["The mean ε₁ first rises through zero at 0.81 eV, but with an ε₂ of 19 that is too damped to count as a plasmon. The lowest zero that is sharp, or has little loss, is the plasmon at 19.67 eV.", "Up to 8 eV, the mean ε₂ of the transitions between bands has a local peak of 28 at 2.7 eV. It is already over 1 at 0.3 eV, the lowest energy that is looked at, so no onset is given. A clear window, in which it stays under 1 just above the plasmon, is looked for only where the plasmon lies under 5 eV.", "The absorption of a small sphere of it in water has no strong, clear peak between 0.5 and 5 eV, but rises to 59 μm² per μm³ by 5 eV. The sphere's plasmon needs ε₁ near −3.5 and a small ε₂."]}, "run_times": {"this_property": ["r²SCAN single point with independent-particle optics (4 atoms, 16×16×16 k-mesh, 63 bands, k·p interpolation between the k-points, spin-polarised): 2.4 min on 4 vCPUs (AMD EPYC)."]}}